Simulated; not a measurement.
{"formula": "KHfS2F", "space_group": "P2_1/m", "property": "point defect", "of": {"defect": "N on S's site", "site": ["S", "2e", 0.6822, 0.25, 0.9657]}, "method": {"name": "HSE06 supercell at one k-point, with the atoms held where r²SCAN left them after a search in PBEsol, and corrected for its size", "program": "VASP 6.6.1, with our DFT code for the band gap and the permittivities, and pydefect 0.10.1 for the correction", "known_error": "Only two deep acceptors' levels were checked, which were 0.06 and 0.13 eV deeper than measured; it binds localised holes less deeply than our study in r²SCAN, by up to 2 eV in the widest gaps."}, "notes": ["VASP then ran HSE06 on four of the defect's structures and on the perfect cell, with the atoms held. Those are the states that were stable in r²SCAN or might become so, and the hybrid hasn't tested any other charge. The valence-band top is the perfect cell's highest level, moved by r²SCAN's step from its k-point to the true top, and the gap of 2.7 eV is HSE06's by our DFT code. These values leave out spin–orbit coupling, which hardly changes the ground state's gap.", "The remaining notes are on the crystal's structure and ground state.", "The gap in r²SCAN is typically 20 to 30% too narrow, by our tests."], "caution": "Some of these results are doubtful; see the notes after them.", "values": {"host_band_gap_eV": 2.75, "stable_charges": null, "transition_levels": [{"charges": "+3/+1", "above_valence_band_eV": null, "below_conduction_band_eV": null}, {"charges": "+1/-1", "above_valence_band_eV": 0.73, "below_conduction_band_eV": 2.02}]}, "structure": {"cell": {"a": 7.565, "b": 3.702, "c": 8.61, "beta": 107.87}, "sites": [["K", "2e", 0.203, 0.25, 0.3039], ["Hf", "2e", 0.3259, 0.25, 0.8231], ["S", "2e", 0.657, 0.25, 0.3662], ["S", "2e", 0.6822, 0.25, 0.9657], ["F", "2e", 0.0506, 0.25, 0.7591]], "relaxed_in": "r²SCAN", "starting_structure": "a guess, made by putting other elements into another crystal's structure, and relaxing or resizing it with learned potentials"}, "ground_state": {"method": "r²SCAN", "program": "our DFT code", "energy_above_hull_meV_per_atom": 0, "magnetic_order": "none"}, "notes_on_the_results": {"notes": ["Charges from +3 to −1 were calculated, in a supercell of 50 atoms whose images lie 10.3 Å apart. There, at one mean-value k-point, away from Γ, VASP relaxed 17 defect structures with PBEsol, and then, with r²SCAN, the best at each charge that the defect held. A relaxation stops, often at its first step in the second functional, once it is predicted to gain under 4 meV more in the first or 8 meV in the second, and that gain is counted. One that runs out of steps may have up to 50 meV left. The size correction (after Kumagai and Oba) uses a static permittivity of 6 to 27 by axis. Of two sites it is on the one that is lowest at a charge of −1, by 0.62 eV in PBEsol. Its other charges were started only there, and on another site its levels may differ.", "As the Fermi level rises through the gap, the defect's charge seems to go from +3 to +1, then −1. (+3/+1) isn't settled: at a charge of +2, its electron might trap itself in so polar a crystal, and no distortion that would trap it was calculated. Whatever that state's energy, the charges +3 and +1 cross 0.47 eV above the valence-band top and 2.28 eV below the conduction-band bottom. The charge of +1 may not be stable at all, since the state at a charge of +2 may lie lower. (+1/−1) lies 0.73 eV above the valence-band top and 2.02 eV below the conduction-band bottom. It takes more than one electron at once (negative U), and there the charge 0 lies 0.53 eV higher.", "Counting from the valence-band top, the study from r²SCAN's energies, in the same gap, has (+3/+1) unsettled at 0.39 eV; (+1/0) at 0.58 eV; (0/−1) at 0.59 eV. That study's energy at a charge of 0 isn't plain r²SCAN's, whose self-interaction tends to spread a carrier. The trapped hole's energy is taken from its orbital, as calculated in the same structure without that carrier.", "At a charge of −1, it has 3 Hf at 2.05 to 2.10 Å, where S had 3 Hf at 2.60 Å and 2 K at 3.29 Å (of which 2 K are now 3.81 to 3.87 Å away), and lies 0.7 Å off the site. At a charge of +1, it has 3 Hf at 1.97 to 2.10 Å and 1 K at 3.39 Å, where S had 3 Hf at 2.60 Å and 2 K at 3.29 Å (of which 1 K is now 3.99 Å away), and lies 0.7 Å off the site, and one S atom has moved 0.8 Å towards the defect's site, and two S have formed a bond of 2.14 Å. At a charge of +3, it has 1 S at 1.79 Å and 3 Hf at 2.16 Å, where S had 3 Hf at 2.60 Å and 2 K at 3.29 Å (of which 2 K are now 3.88 to 4.79 Å away), and lies 1.6 Å off the site, and one F atom has moved 2.1 Å towards the defect's site, and two S have formed a bond of 2.12 Å.", "With self-interaction taken out, the study in r²SCAN traps a hole 0.59 eV from the valence-band top, at a charge of 0. Methods can differ by half an eV or more on such a carrier, even on one structure.", "No charge more positive than +3 was calculated, though it may reach one, so a level may be missing. Only the nearest neighbours are listed, so longer bonds may be left out.", "HSE06 often makes so wide a gap too narrow, by a few tenths of an eV or, in the widest, by over 2 eV, so levels may lie further from one edge or both than is given, and one just inside the true gap may be missed."]}, "run_times": {"this_property": ["Our DFT code, r²SCAN single point (10 atoms, 36 k-points): 15 s on 4 vCPUs (Intel Xeon).", "Our DFT code, HSE06 single point with band energies (10 atoms, 48 k-points, bands at 2 k-points): 1.9 min on 16 vCPUs (Intel Xeon).", "Our DFT code, r²SCAN single point with band energies (10 atoms, 80 k-points, bands at 4 k-points): 20 s on 4 vCPUs (Intel Xeon).", "Our DFT code, r²SCAN DFPT Γ-point phonons, permittivity and Born charges with their ground state (10 atoms, 72 k-points, further k-points of its own for the field's response): 42 s on 16 vCPUs (AMD EPYC).", "pydefect, finite-size charge corrections, 31 runs: 2 to 3 s each on 4 vCPUs, summing to 66 s.", "Its runs, timed or not, include those on the perfect crystal, and the semilocal search for the defect's structures."]}}